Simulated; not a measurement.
{"formula": "HfZrO4", "space_group": "I4_1md", "property": "refractive index and optical absorption", "method": {"name": "r²SCAN by independent particles, moved to HSE06's gap, without excitons, local fields, phonons or spin–orbit coupling", "program": "dft", "known_error": "In our tests on 54 crystals with direct gaps over 1.2 eV, it missed the refractive index measured below the gap by 3% on average, while Abbe numbers were about a quarter too high, and absorption near the edge was often only half the measured."}, "notes": ["The remaining notes are on the crystal's structure and ground state.", "The gap in r²SCAN is typically 20 to 30% too narrow, by our tests."], "values": {"refractive_index_at_long_wavelengths": 2.04, "electronic_permittivity": 4.16, "refractive_index_at_589_nm": 2.08, "refractive_index_at_589_nm_by_polarisation": {"across c": 2.04, "along c": 2.15}, "birefringence_at_long_wavelengths": 0.108, "birefringence_at_589_nm": 0.112, "abbe_number": 39, "onset_of_direct_absorption_at_1_per_μm_eV": 5.98, "onset_above_band_gap_eV": 0.54, "onset_of_direct_absorption_at_10_per_μm_eV": 6.25, "direct_absorption_at_589_nm_per_μm": 0, "efficiency_of_an_ideal_solar_cell_0.5_μm_thick_by_direct_absorption_percent": 0.0}, "structure": {"cell": {"a": 6.863, "c": 6.478}, "sites": [["Hf", "4a", 0, 0, 0], ["Zr", "4a", 0, 0, 0.5], ["O", "8b", 0, 0.1942, 0.7518], ["O", "8b", 0, 0.195, 0.2479]], "relaxed_in": "r²SCAN", "starting_structure": "a calculated one from the Alexandria database"}, "ground_state": {"method": "r²SCAN", "program": "dft", "energy_above_hull_meV_per_atom": 52, "magnetic_order": "none"}, "notes_on_the_results": {"notes": ["Every transition is moved up by 1.10 eV, which makes the least direct gap 5.44 eV, as in HSE06. That is also its band gap.", "The transition across r²SCAN's least direct gap, at Γ, is forbidden or nearly so: its Kane energy 2|p|²/m is under 0.01 eV. The first transition at that point whose mean Kane energy is 1 eV or more lies 0.73 eV higher.", "Direct absorption that is under 1 per μm, but can still matter in a thick piece, begins at the least direct gap of 5.44 eV.", "Some polarisation reaches 1 per μm at 5.96 eV, and at 6.08 eV all of them do, a spread of 0.11 eV. By axis, it is first reached at 5.96 eV across c and 6.08 eV along c.", "Up to 12 eV, the mean ε₂, smoothed, has peaks of 6.6 at 7.3 eV and 5.8 at 11.0 eV.", "The onsets share the error of HSE06's gap. In our tests on crystals other than halides to which it gave 4 to 6 eV, HSE06 missed 14 measured band gaps by 0.4 eV on average, nearly always too narrow, and 28 edges of absorption by as much, either way.", "The remaining notes are on the crystal's structure and ground state.", "Another structure of this formula, one from the Materials Project in space group I4_1md too but with its atoms arranged differently, lies 14 meV per atom below the crystal."]}, "run_times": {"this_property": ["HSE06 single point with band energies (12 atoms, 32 k-points, bands at 1 k-point): 15 s on 16 vCPUs (AMD EPYC).", "r²SCAN single point with independent-particle optics, 2 runs (12 atoms, 5×5×5 k-mesh): 13 s (1 k-point for the optics, 41 empty bands) and 1.9 min (55 empty bands) on 4 vCPUs (AMD EPYC).", "Together these used 12 vCPU-minutes."]}}